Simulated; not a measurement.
{"series": "The ions of BMeₙ(OH), in the gas", "what_changes": "the number of Me ligands, n", "about": "These values are gathered from the members' own records, and the series may have further members that aren't given here. A pair of members is compared in the methods that have both. The methods disagree on it if two put it in opposite orders, each by more than any stated margin, and it's otherwise too close to tell if one is within that margin. Signs are counted likewise. A percentage is null where the mean size is within the margin. Agreement between methods doesn't show that they're right.", "quantities": [{"quantity": "the vertical ionisation energy, in eV", "methods_and_checks": ["Single points in PySCF, in a triple-zeta basis with diffuse functions (quadruple zeta for CCSD(T)), on ωB97X-D3(BJ) structures, with a shared spin–orbit shift and, unless the value is vertical, zero-point energy. A member may never have been made. The check that follows covers only the members that are marked as within it. On 58 measured vertical ionisation energies of main-group molecules (all closed-shell, and mostly halides, hydrides and organics), ωB97M-V is off by a mean of 0.14 eV (1.3%), which passes the limit of 3% that was set beforehand, as do its trends."], "members": [{"member": "B(OH)", "ωB97M-V": 9.98, "PBE0-D3(BJ)": 9.73, "r²SCAN-D4": 9.57, "B2GP-PLYP-D3(BJ)": 9.77, "CCSD(T)": 9.98}, {"member": "BMe(OH)", "ωB97M-V": 7.58, "PBE0-D3(BJ)": 7.82, "r²SCAN-D4": 7.82, "B2GP-PLYP-D3(BJ)": 7.7, "CCSD(T)": 7.7}, {"member": "BMe2(OH)", "ωB97M-V": 10.83, "PBE0-D3(BJ)": 10.62, "r²SCAN-D4": 10.42, "B2GP-PLYP-D3(BJ)": 10.85, "CCSD(T)": 11.02}], "agreement": {"margin": 0.05, "all methods": {"on_each_member's_sign": {"agree": 3, "disagree": 0}, "on_each_pair's_order": {"agree": 3, "disagree": 0}}, "PBE0-D3(BJ) against ωB97M-V": {"on_each_member's_sign": {"agree": 3, "disagree": 0}, "on_each_pair's_order": {"agree": 3, "disagree": 0}, "mean_difference": -0.0733, "mean_absolute_difference_as_percent_of_the_mean_size": 2.5, "mean_absolute_difference_in_changes_between_members_as_percent_of_their_mean_size": 15.1}, "r²SCAN-D4 against ωB97M-V": {"on_each_member's_sign": {"agree": 3, "disagree": 0}, "on_each_pair's_order": {"agree": 3, "disagree": 0}, "mean_difference": -0.193, "mean_absolute_difference_as_percent_of_the_mean_size": 3.7, "mean_absolute_difference_in_changes_between_members_as_percent_of_their_mean_size": 20.0}, "B2GP-PLYP-D3(BJ) against ωB97M-V": {"on_each_member's_sign": {"agree": 3, "disagree": 0}, "on_each_pair's_order": {"agree": 3, "disagree": 0}, "mean_difference": -0.0233, "mean_absolute_difference_as_percent_of_the_mean_size": 1.2, "mean_absolute_difference_in_changes_between_members_as_percent_of_their_mean_size": 10.2}, "CCSD(T) against ωB97M-V": {"on_each_member's_sign": {"agree": 3, "disagree": 0}, "on_each_pair's_order": {"agree": 3, "disagree": 0}, "mean_difference": 0.103, "mean_absolute_difference_as_percent_of_the_mean_size": 1.1, "mean_absolute_difference_in_changes_between_members_as_percent_of_their_mean_size": 5.8}}}, {"quantity": "the adiabatic ionisation energy, in eV", "methods_and_checks": ["Single points in PySCF, in a triple-zeta basis with diffuse functions (quadruple zeta for CCSD(T)), on ωB97X-D3(BJ) structures, with a shared spin–orbit shift and, unless the value is vertical, zero-point energy. A member may never have been made. Each ion has the lowest form that any start reached. Other isomers weren't searched for, and may lie lower. The check that follows covers only the members that are marked as within it. On 34 measured adiabatic ionisation energies of main-group molecules (mostly small hydrides, halides and alkyls, and none of Ga, In, Sn or Zn), ωB97M-V is off by a mean of 0.16 eV (1.6%), which passes the limit of 3% that was set beforehand, as do its trends."], "members": [{"member": "B(OH)", "ωB97M-V": 9.73, "PBE0-D3(BJ)": 9.49, "r²SCAN-D4": 9.35, "B2GP-PLYP-D3(BJ)": 9.53, "CCSD(T)": 9.76}, {"member": "BMe(OH)", "ωB97M-V": 6.03, "PBE0-D3(BJ)": 6.26, "r²SCAN-D4": 6.3, "B2GP-PLYP-D3(BJ)": 6.14, "CCSD(T)": 6.22}, {"member": "BMe2(OH)", "ωB97M-V": 9.89, "PBE0-D3(BJ)": 9.73, "r²SCAN-D4": 9.58, "B2GP-PLYP-D3(BJ)": 9.9, "CCSD(T)": 10.06}], "agreement": {"margin": 0.05, "all methods": {"on_each_member's_sign": {"agree": 3, "disagree": 0}, "on_each_pair's_order": {"agree": 3, "disagree": 0}}, "PBE0-D3(BJ) against ωB97M-V": {"on_each_member's_sign": {"agree": 3, "disagree": 0}, "on_each_pair's_order": {"agree": 3, "disagree": 0}, "mean_difference": -0.0567, "mean_absolute_difference_as_percent_of_the_mean_size": 2.5, "mean_absolute_difference_in_changes_between_members_as_percent_of_their_mean_size": 12.2}, "r²SCAN-D4 against ωB97M-V": {"on_each_member's_sign": {"agree": 3, "disagree": 0}, "on_each_pair's_order": {"agree": 3, "disagree": 0}, "mean_difference": -0.14, "mean_absolute_difference_as_percent_of_the_mean_size": 3.7, "mean_absolute_difference_in_changes_between_members_as_percent_of_their_mean_size": 16.8}, "B2GP-PLYP-D3(BJ) against ωB97M-V": {"on_each_member's_sign": {"agree": 3, "disagree": 0}, "on_each_pair's_order": {"agree": 3, "disagree": 0}, "mean_difference": -0.0267, "mean_absolute_difference_as_percent_of_the_mean_size": 1.2, "mean_absolute_difference_in_changes_between_members_as_percent_of_their_mean_size": 8.0}, "CCSD(T) against ωB97M-V": {"on_each_member's_sign": {"agree": 3, "disagree": 0}, "on_each_pair's_order": {"agree": 3, "disagree": 0}, "mean_difference": 0.13, "mean_absolute_difference_as_percent_of_the_mean_size": 1.5, "mean_absolute_difference_in_changes_between_members_as_percent_of_their_mean_size": 4.1}}}, {"quantity": "the peak of the total cross section for ionisation by electrons, in Å²", "methods_and_checks": ["The binary-encounter-Bethe (BEB) model, on PySCF's Hartree–Fock orbitals with its threshold moved to DFT's ionisation energy, or on G₀W₀'s levels from ωB97X-D3(BJ). Both have core potentials beyond Ne. On 13 measured peak cross sections of main-group molecules (etchants, CO2 and halides of Si, Ga, Ge and Sn), BEB on Hartree–Fock's levels is off by a mean of 1.54 Å² (20.6%), and it misses the limits that were set beforehand (20% in values, 50% in their differences, and 85% of those with the right sign). On those 13, BEB on G₀W₀'s levels is off by 22.7%, and misses the limits too. On 7 more (alcohols, oxides of nitrogen and C2H2), which are too few to judge, the two are off by 12.5% and 20.6%, or 16.1% and 19.5% with a rough value for SiMe4."], "members": [{"member": "B(OH)", "BEB on Hartree–Fock's levels": 3.63, "BEB on G₀W₀'s levels": 3.85}, {"member": "BMe(OH)", "BEB on Hartree–Fock's levels": 6.62, "BEB on G₀W₀'s levels": 7.16}, {"member": "BMe2(OH)", "BEB on Hartree–Fock's levels": 9.22, "BEB on G₀W₀'s levels": 10.1}], "agreement": {"BEB on G₀W₀'s levels against BEB on Hartree–Fock's levels": {"on_each_member's_sign": {"agree": 3, "disagree": 0}, "on_each_pair's_order": {"agree": 3, "disagree": 0}, "mean_difference": 0.547, "mean_absolute_difference_as_percent_of_the_mean_size": 8.4, "mean_absolute_difference_in_changes_between_members_as_percent_of_their_mean_size": 11.8}}}, {"quantity": "the mean static electronic polarisability, in Å³", "methods_and_checks": ["ωB97M-V without its VV10 term, in PySCF, with all electrons in x2c-TZVPPall and diffuse functions. The polarisability is the electronic part alone, from the dipole in small static fields. The check that follows covers only the members that are marked as within it. On 16 measured polarisabilities (of hydrides, halides, three metallocenes and OsO4), ωB97M-V is off by a mean of 0.31 Å³ (3.6%), which passes the limit of 6% that was set beforehand, as do its trends."], "members": [{"member": "B(OH)", "ωB97M-V": 3.86}, {"member": "BMe(OH)", "ωB97M-V": 5.81}, {"member": "BMe2(OH)", "ωB97M-V": 6.72}]}]}